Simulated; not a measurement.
{"formula": "Co2MnAl", "space_group": "Fm-3m", "property": "magnetocrystalline anisotropy and orbital moments", "method": {"name": "r²SCAN with spin–orbit coupling, by second variation with a local stand-in for r²SCAN's exchange–correlation kernel in the spins' response", "program": "dft", "known_error": "We haven't tested its orbital moments against measurements."}, "notes": ["Orbital moments are means over a site's atoms, within atomic spheres, in second variation, and positive where parallel to the atom's spin.", "The finest k-mesh has 729 points, with 39 empty bands and a smearing of 0.1 eV.", "The remaining notes are on the crystal's structure and ground state.", "r²SCAN can give a metal moments that are too large, or that the real one lacks, and can choose the wrong order."], "values": {"anisotropy_constant_MJ_per_m3": null, "spin_magnetisation_T": 1.06, "orbital_moments_μB": {"spins along a": {"Co": 0.009, "Mn": 0.013}}}, "measured": ["Measured: saturation magnetisation 0.988 T (bulk)."], "structure": {"cell": {"a": 5.661}, "sites": [["Co", "8c", 0.25, 0.25, 0.25], ["Mn", "4a", 0, 0, 0], ["Al", "4b", 0.5, 0.5, 0.5]], "relaxed_in": "r²SCAN", "starting_structure": "a calculated one from the Materials Project"}, "ground_state": {"method": "r²SCAN", "program": "dft", "energy_above_hull_meV_per_atom": 0, "magnetic_order": "ferromagnetic"}, "notes_on_the_results": {"notes": ["Spin–orbit coupling is added to the collinear state by second variation. In r²SCAN the spin moments within atomic spheres are Co 0.86, Mn 2.86, Al −0.10 μB.", "The crystal and its order are cubic, so to second order in the coupling no direction is favoured. The fourth-order constant that is left isn't calculated. In a metal it is usually some hundredths of a MJ/m³, but can be much more where an atom has a large orbital moment."]}, "run_times": {"this_property": ["r²SCAN single point with force-theorem magnetic anisotropy (4 atoms, 9×9×9 k-mesh, spin-polarised): 12 s on 4 vCPUs (AMD EPYC)."]}}